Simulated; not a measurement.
{"formula": "In2SeS2", "space_group": "P-3m1", "property": "Seebeck coefficient against doping and temperature", "of": {"carriers": "holes"}, "method": {"name": "Boltzmann equation at a constant relaxation time, on HSE06's bands with spin–orbit coupling, as our own script fitted them to its levels and r²SCAN's", "program": "The DFT code and BoltzTraP2 26.3.1", "known_error": "In our tests on 16 doped crystals with gaps under 1 eV in r²SCAN, it missed 66 measured coefficients by 20 μV/K in the median, and nine in ten by under 70."}, "notes": ["BoltzTraP2 interpolated the bands from 484 k-points that symmetry leaves distinct, and misses further points near the edges by about 3 meV.", "Each mass is that of one parabolic band with as many holes and the same conductivity or Seebeck coefficient. Those are of the holes alone, and count the undoped crystal's own among them.", "The values without an axis are for grains of all orientations side by side.", "While one sign of carrier conducts, the coefficient depends on how the relaxation time changes with energy, and not on its length. The second set of values has scattering in proportion to the density of states, which in doped crystals missed measurements by more, nearly always falling short, and sometimes had the wrong sign.", "Doping only moves the Fermi level in the static crystal's bands, which is crude at 10²¹ per cm³. Phonon drag and polarons are left out, and whether the crystal can be so doped or so heated isn't calculated."], "caution": "Some of these results are doubtful; see the notes after them.", "values": {"net_doping_per_cm3": [1e+18, 1e+19, 1e+20, 1e+21], "seebeck_coefficient_microvolt_per_K": {"300 K": [693, 495, 299, 124], "600 K": [779, 582, 384, 195], "900 K": [195, 614, 430, 236]}, "seebeck_coefficient_with_scattering_by_density_of_states_microvolt_per_K": {"300 K": [625, 428, 241, 97], "600 K": [726, 543, 348, 169], "900 K": [-580, 370, 399, 212]}, "seebeck_coefficient_by_axis_microvolt_per_K": {"a": {"300 K": [712, 514, 319, 146], "600 K": [801, 604, 406, 214], "900 K": [41, 626, 449, 253]}, "c": {"300 K": [682, 483, 286, 106], "600 K": [760, 562, 364, 175], "900 K": [457, 601, 409, 216]}}, "conductivity_over_relaxation_time_1e18_per_ohm_m_s": {"300 K": [0.025, 0.25, 2.5, 21], "600 K": [0.021, 0.21, 2.1, 20], "900 K": [0.038, 0.2, 2.0, 19]}, "conductivity_over_relaxation_time_by_axis_1e18_per_ohm_m_s": {"a": {"300 K": [0.015, 0.15, 1.5, 14], "600 K": [0.015, 0.15, 1.5, 15], "900 K": [0.036, 0.16, 1.5, 16]}, "c": {"300 K": [0.046, 0.45, 4.4, 35], "600 K": [0.034, 0.34, 3.3, 30], "900 K": [0.042, 0.29, 2.8, 27]}}, "undoped_seebeck_coefficient_microvolt_per_K": {"600 K": -571, "900 K": -388}, "undoped_seebeck_coefficient_with_scattering_by_density_of_states_microvolt_per_K": {"600 K": -860, "900 K": -577}, "undoped_seebeck_coefficient_by_axis_microvolt_per_K": {"a": {"600 K": -699, "900 K": -468}, "c": {"600 K": -220, "900 K": -151}}, "undoped_conductivity_over_relaxation_time_1e18_per_ohm_m_s": {"600 K": 0.001, "900 K": 0.05}, "undoped_conductivity_over_relaxation_time_by_axis_1e18_per_ohm_m_s": {"a": {"600 K": 0.0011, "900 K": 0.056}, "c": {"600 K": 0.00083, "900 K": 0.038}}, "undoped_carriers_of_each_sign_per_cm3": {"600 K": 8300000000000000.0, "900 K": 4.2e+17}, "fermi_level_below_the_valence_band_top_eV": {"300 K": [-0.14, -0.08, -0.02, 0.06], "600 K": [-0.35, -0.23, -0.11, 0.03], "900 K": [-0.55, -0.39, -0.21, -0.01]}, "conductivity_mass_in_electron_masses": {"300 K": [1.1, 1.1, 1.1, 1.3], "600 K": [1.3, 1.3, 1.3, 1.4], "900 K": [1.4, 1.4, 1.4, 1.5]}, "seebeck_mass_in_electron_masses": {"300 K": [4.7, 4.7, 4.7, 4.7], "600 K": [4.6, 4.6, 4.6, 4.6], "900 K": [4.4, 4.4, 4.4, 4.3]}, "highest_power_factor_over_relaxation_time_1e10_W_per_m_K2_s": {"300 K": 33, "600 K": 76, "900 K": 110}, "doping_at_that_power_factor_per_cm3": {"300 K": 7e+20, "600 K": 1e+21, "900 K": 1e+21}, "seebeck_coefficient_at_that_power_factor_microvolt_per_K": {"300 K": 152, "600 K": 195, "900 K": 236}, "gap_of_these_bands_eV": 1.02}, "structure": {"cell": {"a": 3.854, "c": 9.186}, "sites": [["In", "2d", "1/3", "2/3", 0.2049], ["Se", "1a", 0, 0, 0], ["S", "2d", "1/3", "2/3", 0.6649]], "relaxed_in": "r²SCAN+rVV10", "starting_structure": "a calculated one from the Alexandria database"}, "ground_state": {"method": "r²SCAN+rVV10", "program": "dft", "energy_above_hull_meV_per_atom": 35, "magnetic_order": "none"}, "notes_on_the_results": {"notes": ["The bands are r²SCAN's, corrected by a fit to HSE06's own levels at 65 k-points. Near the edges the fit misses a point that is left out of it by about 10 meV, on average.", "The bands have a gap of 1.02 eV, against a gap of 0.66 eV in r²SCAN with spin–orbit coupling.", "Within 0.3 eV of their top, the valence bands have maxima at Γ (one valley), at A (one valley, 0.01 eV lower) and at Γ (one valley, 0.06 eV lower). Valleys with a barrier of under 15 meV between them count as one.", "The undoped crystal's own electrons and holes change the coefficient by 10 μV/K or more up to 10¹⁹ per cm³ at 900 K, and the second set's often at heavier doping and lower temperature too. Those values hang on the gap, and on giving electrons and holes the same relaxation time.", "The undoped values hang on the gap, and the coefficient above all on the assumption that electrons and holes have the same relaxation time. At 600 K they hold only for a perfect crystal, since a real one's defects can outnumber so few carriers. At 600 K the coefficient can be tens of μV/K off, since the sums count no state over 18 kT from the Fermi level. At 300 K the gap is too wide for the sums to give them.", "The highest power factor is sought among the dopings of 10¹⁷ to 10²¹ per cm³ that give the coefficient the carriers' own sign, and leave the Fermi level within 0.5 eV of the gap. At 600 and 900 K it is still rising at one of those limits.", "The remaining notes are on the crystal's structure and ground state.", "The crystal's relaxation moved far from the starting structure.", "The crystal's relaxation began in space group C2/m with 10 atoms in the primitive cell, and ended within 0.03 Å of the higher symmetry of space group P-3m1.", "At its size, the gap in r²SCAN+rVV10 is typically 20 to 40% too narrow, by our tests, and can be under half the real one."]}, "run_times": {"this_property": ["r²SCAN single point, 2 runs (5 atoms): 6 s (72 k-points) and 8 s (400 k-points) on 4 vCPUs (AMD EPYC).", "r²SCAN single point with band energies, 4 runs (5 atoms, 243 k-points): from 6 s (bands at 26 k-points) to 8 s (bands at 140 k-points) on 4 vCPUs (AMD EPYC), summing to 27 s.", "r²SCAN+SOC single point with band energies, 4 runs (5 atoms, 243 k-points): from 5 s (bands at 50 k-points) to 10 s (bands at 223 k-points) on 16 vCPUs (AMD EPYC), summing to 30 s.", "r²SCAN+SOC single point with band energies, 3 runs (5 atoms, 243 k-points): from 9 s (bands at 8 k-points) to 25 s (bands at 13 k-points) on 4 vCPUs (Intel Xeon), summing to 57 s.", "Gaussian-process model of a hybrid's correction to the bands, 4 runs: 2 s each on 4 vCPUs (AMD EPYC), summing to 8 s.", "HSE06+SOC single point with band energies, 3 runs (5 atoms, 81 k-points, light settings): from 30 s to 65 s (both of those: bands at 16 k-points) on 16 vCPUs, summing to 2.1 min.", "BoltzTraP2, band interpolation and Boltzmann transport (5 atoms, 8 bands, 484 irreducible k-points): 41 s on 4 vCPUs (AMD EPYC).", "BoltzTraP2, band interpolation and search for valleys (5 atoms, 8 bands, 484 irreducible k-points): 34 s on 4 vCPUs (AMD EPYC).", "Together these used 54 vCPU-minutes."]}}